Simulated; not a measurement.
{"formula": "Ti4CuGe3", "space_group": "I4/mcm", "property": "relaxed structure and formation energy", "method": {"name": "r²SCAN", "program": "dft", "known_error": "On alloys and other crystals with few anions or none in our tests, it missed measured formation enthalpies by 0.05 eV per atom and volumes by 1.5% on average. Its competing phases and elements may have used any of our builds. Put on one zero, their energies agreed within 0.13 meV per atom in nine of ten, but about one magnetic run in fifty ended in another state."}, "notes": ["A learned potential took the relaxation's first steps, and DFT finished it. No distortion of lower symmetry was looked for, except any that an order of spins or orbitals brings, so the crystal may be unstable against one.", "The hull is built from a list of measured and predicted phases of these elements, in the same method. Most of those were relaxed by a learned potential and then loosely by DFT, which in a few left the potential's cell as it was.", "In our tests the cohesive energies of 22 transition metals missed by 0.4 eV per atom on average, and a compound carries its elements' errors in proportion.", "The states at the Fermi level are averaged over about 0.1 eV.", "A label such as Ge1 counts that element's sites, in the structure's order.", "The formation energy is relative to ω-Ti (lower in r²SCAN than its usual form), fcc Cu and diamond Ge.", "Our list of phases has no other structure of this formula, so none was compared."], "caution": "Some of these results are doubtful; see the notes after them.", "values": {"formation_energy_eV_per_atom": -0.587, "energy_above_hull_meV_per_atom": 60, "cohesive_energy_eV_per_atom": 4.87, "band_gap_eV": 0.0, "states_at_fermi_level_per_eV_per_atom": 0.71, "unenhanced_sommerfeld_coefficient_mJ_per_K2_per_mol_of_atoms": 1.66, "density_g_per_cm3": 6.44, "volume_Å3_per_atom": 15.25, "magnetic_order": "ferromagnetic", "kind_of_order_is_decided_in_this_method": false, "net_moment_μB_per_formula_unit": 1.8, "dimensions_of_bonding": 3, "is_polar": false, "nearest_neighbours_Å": {"Cu–Cu": 2.48, "Ge–Ge": 2.48, "Cu–Ge": 2.51, "Ti–Ge": 2.63}, "neighbours": {"Ti": "6 Ge at 2.63 to 2.87 Å, 7 Ti at 2.78 to 3.29 Å and 2 Cu at 3.15 Å", "Cu": "2 Cu at 2.48 Å, 4 Ge at 2.51 Å and 8 Ti at 3.15 Å", "Ge1": "2 Ge at 2.48 Å and 8 Ti at 2.63 Å", "Ge2": "2 Cu at 2.51 Å and 8 Ti (2 at 2.66, 2 at 2.68 and 4 at 2.87 Å)"}, "lowest_mixture_of_other_formulas": [{"formula": "Ti5Ge4", "space_group": "Pnma", "share_of_atoms": 0.675, "formation_energy_eV_per_atom": -0.737, "structure_is_from": "the Materials Project"}, {"formula": "Ti5Ge3", "space_group": "P6_3/mcm", "share_of_atoms": 0.2, "formation_energy_eV_per_atom": -0.75, "structure_is_from": "the Materials Project"}, {"formula": "Cu", "share_of_atoms": 0.125}], "energy_above_that_mixture_meV_per_atom": 60}, "structure": {"cell": {"a": 9.916, "c": 4.964}, "sites": [["Ti", "16k", 0.0822, 0.2195, 0], ["Cu", "4b", 0, 0.5, 0.25], ["Ge", "4a", 0, 0, 0.25], ["Ge", "8h", 0.1553, 0.6553, 0]], "relaxed_in": "r²SCAN", "before_relaxation": {"source": "a calculated one from the Alexandria database", "space_group": "I4/mcm", "cell": {"a": 9.949, "c": 5.006}, "sites": [["Ti", "16k", 0.0818, 0.2188, 0], ["Cu", "4b", 0, 0.5, 0.25], ["Ge", "4a", 0, 0, 0.25], ["Ge", "8h", 0.1562, 0.6562, 0]]}}, "notes_on_the_results": {"notes": ["Another state ties with parallel spins, which are shown by convention.", "The magnetic order is undecided, since the lowest states are too close to rank with confidence. DFT often gives a metal weak moments that the real one lacks, so this one's may not be real."]}, "run_times": {"relaxation_and_ground_state": ["The learned potential PET-MAD, first guess at the structure, which DFT may not use (16 atoms): 12 s on 4 vCPUs (Intel Xeon).", "r²SCAN single point, 3 runs (16 atoms): from 21 s (160 k-points, light settings) to 39 s (160 k-points, spin-polarised, light settings) on 4 vCPUs (Intel Xeon), summing to 89 s.", "r²SCAN single point, 21 runs (spin-polarised): from 15 s (32 atoms, 80 k-points, light settings) to 89 s (32 atoms, 180 k-points) on 16 vCPUs, summing to 11 min.", "r²SCAN relaxation, 2 runs (spin-polarised): 37 s (16 atoms, 160 k-points, 5 steps) and 3.5 min (32 atoms, 180 k-points, 4 steps) on 16 vCPUs (Intel Xeon).", "r²SCAN single point, 11 runs (spin-polarised, light settings): from 34 s (32 atoms, 80 k-points) to 7.4 min (16 atoms, 160 k-points) on 16 vCPUs, summing to 28 min.", "r²SCAN single point with band energies (16 atoms, 360 k-points, bands at 129 k-points, spin-polarised): 31 s on 16 vCPUs (AMD EPYC).", "Together these used 12 vCPU-hours."]}}